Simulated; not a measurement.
{"formula": "C3H5N5O3Zn", "space_group": "Cc", "property": "electronic permittivity and Born charges", "method": {"name": "HSE06 perturbation theory, with the ions held, on the structure from r²SCAN+rVV10", "program": "dft", "known_error": "In our tests of HSE06 on 19 crystals without moments, the electronic permittivity was typically 2% from the measured one, and at worst 35% too low, but no tested crystal was molecular or hydrogen-bonded."}, "notes": ["The indices and the reflectance, at normal incidence, hold well below the gap and above the vibrations, and the polarisability is by Clausius and Mossotti's relation. A single permittivity is a mean over directions, and the single index and the reflectance follow from the mean electronic permittivity. The principal indices are listed lowest first, and the birefringence is their spread.", "Tensors have x along a and y in the plane of a and b, and a Born tensor is that of the atom at its site's listed position, with a row for each direction of the field. An element's sites are numbered in the structure's order.", "The structure's stability wasn't tested in HSE06.", "The remaining notes are on the crystal's structure and ground state.", "The gap in r²SCAN+rVV10 is typically 20 to 30% too narrow, by our tests."], "values": {"electronic_permittivity": 2.72, "refractive_index": 1.65, "principal_refractive_indices": [1.512, 1.686, 1.739], "birefringence": 0.227, "reflectance_below_the_gap": 0.06, "electronic_polarisability_Å3_per_formula_unit": 13.9, "electronic_permittivity_tensor": [[2.9, 0, 0.27], [0, 2.84, 0], [0.27, 0, 2.4]], "born_charges_e": [{"site": "Zn", "mean": 1.9, "tensor": [[1.88, -0.06, 0.26], [-0.01, 1.85, -0.15], [0.13, -0.01, 1.98]]}, {"site": "C1", "mean": 2.06, "tensor": [[3.14, 0.13, 0.87], [0.24, 2.1, -0.52], [0.83, -0.68, 0.94]]}, {"site": "C2", "mean": 2.11, "tensor": [[2.68, -0.52, 0.53], [-0.39, 2.51, 0.57], [0.56, 0.72, 1.15]]}, {"site": "C3", "mean": 2.0, "tensor": [[2.15, 0.32, 0.5], [0.13, 2.87, -0.85], [0.63, -0.91, 0.97]]}, {"site": "O1", "mean": -1.5, "tensor": [[-2.62, 0.09, -0.75], [0.01, -0.91, 0.12], [-0.64, 0.17, -0.98]]}, {"site": "O2", "mean": -1.65, "tensor": [[-2.03, 1.0, -0.07], [0.92, -2.01, -0.06], [-0.06, -0.17, -0.92]]}, {"site": "O3", "mean": -1.47, "tensor": [[-0.94, 0.05, -0.15], [0.19, -2.41, 0.67], [-0.25, 0.71, -1.05]]}, {"site": "N1", "mean": -1.59, "tensor": [[-1.44, 0.44, -0.31], [0.43, -2.36, -0.5], [-0.24, -0.65, -0.97]]}, {"site": "N2", "mean": -0.61, "tensor": [[-0.75, 0, 0.13], [-0.04, -0.69, -0.07], [0.11, -0.16, -0.39]]}, {"site": "N3", "mean": -1.61, "tensor": [[-2.49, 0.49, -0.53], [0.43, -1.43, -0.24], [-0.53, -0.26, -0.9]]}, {"site": "N4", "mean": -0.61, "tensor": [[-0.67, 0.04, -0.03], [0.01, -0.72, -0.21], [0.08, -0.14, -0.45]]}, {"site": "N5", "mean": -1.3, "tensor": [[-1.62, -0.21, -0.55], [-0.18, -1.51, -0.48], [-0.6, -0.58, -0.75]]}, {"site": "H1", "mean": 0.64, "tensor": [[0.81, -0.61, 0], [-0.63, 0.79, -0.07], [-0.04, -0.06, 0.32]]}, {"site": "H2", "mean": 0.39, "tensor": [[0.54, 0.05, 0.12], [-0.01, 0.28, -0.09], [0.14, -0.06, 0.34]]}, {"site": "H3", "mean": 0.47, "tensor": [[0.3, 0.1, -0.07], [0.08, 0.87, 0.14], [-0.06, 0.06, 0.25]]}, {"site": "H4", "mean": 0.36, "tensor": [[0.28, 0.14, 0.12], [0.07, 0.46, 0.07], [0, 0.09, 0.33]]}, {"site": "H5", "mean": 0.41, "tensor": [[0.79, 0.03, -0.07], [0.08, 0.31, 0.01], [-0.04, 0.06, 0.15]]}]}, "structure": {"cell": {"a": 9.452, "b": 9.374, "c": 7.844, "beta": 113.2}, "sites": [["Zn", "4a", 0.0001, 0.0876, -0.0004], ["C", "4a", 0.0308, 0.3573, 0.8279], ["C", "4a", 0.2758, 0.2197, 0.2597], ["C", "4a", 0.3125, 0.0143, 0.6742], ["O", "4a", 0.1713, 0.3396, 0.89], ["O", "4a", 0.1874, 0.3143, 0.2716], ["O", "4a", 0.2642, 0.1327, 0.6071], ["N", "4a", 0.2169, 0.0934, 0.175], ["N", "4a", 0.3651, 0.4183, 0.6506], ["N", "4a", 0.4309, 0.2451, 0.3338], ["N", "4a", 0.4461, 0.4035, 0.8494], ["N", "4a", 0.4678, 0.0137, 0.2503], ["H", "4a", 0.0417, 0.4348, 0.2476], ["H", "4a", 0.0444, 0.1535, 0.3749], ["H", "4a", 0.2961, 0.3303, 0.6046], ["H", "4a", 0.2962, 0.4936, 0.125], ["H", "4a", 0.3753, 0.347, 0.8951]], "relaxed_in": "r²SCAN+rVV10", "starting_structure": "a measured one from the Crystallography Open Database"}, "ground_state": {"method": "r²SCAN+rVV10", "program": "dft", "energy_above_hull_meV_per_atom": 60, "magnetic_order": "none"}, "run_times": {"this_property": ["HSE06 single point (34 atoms, 9 k-points): 12 s on 16 vCPUs (AMD EPYC).", "HSE06 DFPT permittivity and Born charges with their ground state (34 atoms, 9 k-points, further k-points of its own for the field's response): 55 s on 16 vCPUs (AMD EPYC).", "Together these used 18 vCPU-minutes."]}}